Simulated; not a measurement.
{"formula": "NaLuSe2", "space_group": "R-3m", "property": "Bader charges", "method": {"name": "r²SCAN+rVV10, with Bader's analysis of the density", "program": "our DFT code", "known_error": "In our tests on over 100 crystals, our DFT code's and VASP's mean charges of an element differed by 0.01 e in the median, and by about 0.3 e at most, in perchlorates, where our DFT code's match a calculation with all the electrons."}, "notes": ["A Bader charge is not an oxidation state: in a salt it's usually smaller, and in an alloy it also counts how the atoms share the space.", "Our own script averages the atoms' charges, and gives any maximum of the density on a bond between two like atoms of a non-metal or metalloid to those atoms.", "The remaining notes are on the crystal's structure and ground state.", "The gap in r²SCAN+rVV10 is typically 20 to 30% too narrow, by our tests."], "values": {"mean_charges_e": {"Na": 0.86, "Lu": 1.92, "Se": -1.39}, "mean_basin_volumes_Å3": {"Na": 9.4, "Lu": 14.4, "Se": 36.3}}, "structure": {"cell": {"a": 4.028, "c": 20.588}, "sites": [["Na", "3a", 0, 0, 0], ["Lu", "3b", 0, 0, 0.5], ["Se", "6c", 0, 0, 0.2429]], "relaxed_in": "r²SCAN+rVV10", "starting_structure": "a calculated one, made by putting other elements into a structure from the Materials Project or the Crystallography Open Database and relaxing it with the learned potential PET-OMat"}, "ground_state": {"method": "r²SCAN+rVV10", "program": "our DFT code", "energy_above_hull_meV_per_atom": 0, "magnetic_order": "none"}, "run_times": {"this_property": ["Our DFT code, r²SCAN+rVV10 single point with Bader charges (4 atoms, 500 k-points): 16 s on 4 vCPUs (Intel Xeon)."]}}